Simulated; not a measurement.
{"formula": "K2SrPbF8", "space_group": "P2/m", "property": "relaxed structure and formation energy", "method": {"name": "r²SCAN", "program": "dft", "known_error": "On oxides and halides in our tests, it missed measured formation enthalpies by 0.07 eV per atom and volumes by 1% on average. Its competing phases and elements may have used any of our builds. Put on one zero, their energies agreed within 0.13 meV per atom in nine of ten, but about one magnetic run in fifty ended in another state."}, "notes": ["A learned potential took the relaxation's first steps, and DFT finished it. No distortion of lower symmetry was looked for, except any that an order of spins or orbitals brings, so the crystal may be unstable against one.", "The values with spin–orbit coupling rest on a further run, with no atom moved. All the others leave it out. In our tests on four compounds of Pb, formation energies lay 0.12 eV per atom below measured enthalpies on average without the coupling, and 0.03 below with it.", "The hull is built from a list of measured and predicted phases of these elements, in the same method. Most of those were relaxed by a learned potential and then loosely by DFT, which in a few left the potential's cell as it was.", "Without spin–orbit coupling, which lowers free atoms of Tl, Pb, Bi and Po, the cohesive energy is too high.", "A label such as F1 counts that element's sites, in the structure's order.", "The formation energy is relative to bcc K, fcc Sr (ferromagnetic in r²SCAN, unlike the real metal; the moments lower that metal by about 8 meV per Sr atom), fcc Pb and F₂ molecules.", "Our list of phases has no other structure of this formula, so none was compared.", "The gap of a halide in r²SCAN is typically 25 to 35% too narrow, by our tests."], "values": {"formation_energy_eV_per_atom": -2.972, "energy_above_hull_meV_per_atom": 54, "cohesive_energy_eV_per_atom": 4.08, "band_gap_eV": 2.45, "gap_is_direct": true, "least_direct_gap_eV": 2.45, "density_g_per_cm3": 4.45, "volume_Å3_per_atom": 16.32, "magnetic_order": "none", "formation_energy_with_spin_orbit_eV_per_atom": -2.946, "band_gap_with_spin_orbit_eV": 2.48, "least_direct_gap_with_spin_orbit_eV": 2.48, "dimensions_of_bonding": 3, "is_polar": false, "nearest_neighbours_Å": {"Pb–F": 2.12, "Sr–F": 2.42, "K–F": 2.58}, "neighbours": {"K": "8 F at 2.58 to 2.74 Å [distorted KF₈ cube]", "Sr": "8 F (2 at 2.42, 2 at 2.48 and 4 at 2.65 Å) [distorted SrF₈ cube]", "Pb": "8 F (4 at 2.12, 2 at 2.15 and 2 at 2.53 Å)", "F1": "2 Sr at 2.42 and 2.48 Å and 2 K at 2.58 Å", "F2": "2 Pb at 2.15 and 2.53 Å and 2 K at 2.74 Å", "F3": "1 Pb at 2.12 Å, 1 Sr at 2.65 Å and 2 K at 2.69 and 2.73 Å"}, "shortest_distances_of_other_pairs_Å": {"K–K": 3.97, "Sr–Pb": 3.99, "Sr–Sr": 3.99, "Pb–Pb": 3.99}, "lowest_mixture_of_other_formulas": [{"formula": "K2PbF6", "space_group": "P-3m1", "share_of_atoms": 0.75, "formation_energy_eV_per_atom": -2.621, "structure_is_by_analogy": true}, {"formula": "SrF2", "space_group": "Fm-3m", "share_of_atoms": 0.25, "formation_energy_eV_per_atom": -4.24, "structure_is_from": "the Materials Project"}], "energy_above_that_mixture_meV_per_atom": 54}, "structure": {"cell": {"a": 3.994, "b": 7.975, "c": 6.158, "beta": 93.46}, "sites": [["K", "2i", 0, 0.2487, 0], ["Sr", "1g", 0.5, 0, 0.5], ["Pb", "1h", 0.5, 0.5, 0.5], ["F", "2m", 0.0125, 0, 0.7317], ["F", "2n", 0.0371, 0.5, 0.3033], ["F", "4o", 0.4656, 0.2898, 0.7077]], "relaxed_in": "r²SCAN", "before_relaxation": {"source": "a calculated one from the Alexandria database", "space_group": "P2/m", "cell": {"a": 4.096, "b": 8.111, "c": 6.225, "beta": 93.98}, "sites": [["K", "2i", 0, 0.248, 0], ["Sr", "1g", 0.5, 0, 0.5], ["Pb", "1h", 0.5, 0.5, 0.5], ["F", "2m", 0.0108, 0, 0.7294], ["F", "2n", 0.0459, 0.5, 0.3013], ["F", "4o", 0.4585, 0.2899, 0.7082]]}}, "notes_on_the_results": {"notes": ["Through its 8 F, Sr shares edges with 2 Sr and 2 Pb. Through its 8 F, Pb shares edges with 2 Sr and 2 Pb. That count leaves out K.", "No moments survive from a start with parallel spins.", "The band gap is direct, at Γ. The valence bands are as high at the zone-boundary point k = (0, 0.5, 0), to within 0.01 eV. Here k is in the reciprocal axes of the conventional cell."]}, "run_times": {"relaxation_and_ground_state": ["The learned potential PET-MAD, first guess at the structure, which DFT may not use (12 atoms): 10 s on 4 vCPUs (AMD EPYC).", "r²SCAN single point, 3 runs (12 atoms): from 5 s (36 k-points) to 16 s (216 k-points) on 4 vCPUs (Intel Xeon), summing to 32 s.", "r²SCAN relaxation (12 atoms, 48 k-points, 6 steps): 12 s on 4 vCPUs (Intel Xeon).", "r²SCAN single point with band energies (12 atoms, 48 k-points, bands at 123 k-points): 11 s on 16 vCPUs (Intel Xeon).", "r²SCAN single point with band energies (12 atoms, 48 k-points, bands at 10 k-points): 7 s on 4 vCPUs (Intel Xeon).", "r²SCAN+SOC single point with band energies (12 atoms, 36 k-points, bands at 13 k-points): 12 s on 16 vCPUs (Intel Xeon).", "Together these used 10 vCPU-minutes."]}}